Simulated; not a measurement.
{"formula": "Pb2NiWO6", "space_group": "Fm-3m", "property": "infrared spectrum", "method": {"name": "r²SCAN+U (U = 2.4 eV on Ni and 3 eV on W), from the harmonic vibrations at Γ and the Born charges, with those charges from Berry phases, and with the electronic permittivity in HSE06", "program": "dft", "known_error": "In our tests of r²SCAN on 200 measured infrared and Raman lines of 41 crystals, half of the frequencies were within 1.6% and nine in ten within 7%, soft ones worst, but no intensity was compared with a measurement; none of those tests was on a magnet."}, "notes": ["By symmetry, the optical modes are A1g + Eg + 2T2g, seen in Raman spectra alone; 4T1u, seen in infrared spectra alone; and T1g + T2u, seen in neither.", "Only a few kinds of bond are examined in naming a mode's motion, so it may also stretch others.", "The magnetic order has less symmetry than the atoms, and the modes are averaged over its domains, so any splitting that it causes is left out.", "The lines are at their harmonic, transverse frequencies, and a negative one is imaginary. Stability away from Γ wasn't calculated. Intensities are areas, averaged over directions and for a mole of the formula as it's written. A relative one has the largest as 100, and is null where symmetry forbids the line. Only the main shares of the kinetic energy are given.", "The values leave out spin–orbit coupling.", "The remaining notes are on the crystal's structure and ground state.", "In our tests on oxides of divalent Mn or Ni, the gap in r²SCAN with a U was mostly too narrow, by up to 1.8 eV.", "With spin–orbit coupling a gap in r²SCAN+U is usually too narrow, so it needn't be nearer the real one than the gap without.", "r²SCAN+U can choose the wrong magnetic order, or give one to a crystal that really has none."], "caution": "Some of these results are doubtful; see the notes after them.", "structure": {"cell": {"a": 7.954}, "sites": [["Pb", "8c", 0.25, 0.25, 0.25], ["Ni", "4a", 0, 0, 0], ["W", "4b", 0.5, 0.5, 0.5], ["O", "24e", 0.2587, 0, 0]], "relaxed_in": "r²SCAN+U (U = 2.4 eV on Ni and 3 eV on W)", "starting_structure": "a calculated one from the Materials Cloud three-dimensional crystals database, as copied in the data set Massive Atomic Diversity"}, "values": {"infrared_active_lines": 4, "strongest_line_cm-1": null, "as_calculated_for_the_unstable_structure": {"strongest_line_cm-1": 601, "its_intensity_km_per_mol": 4113, "total_intensity_km_per_mol": 11977, "highest_polar_longitudinal_frequency_cm-1": 713, "lines": [{"frequency_cm-1": -131, "symmetry": "T1g", "relative_intensity": null, "raman_active": false, "kinetic_energy": "O 100%"}, {"frequency_cm-1": -56, "symmetry": "T1u", "relative_intensity": 59, "raman_active": false, "kinetic_energy": "Pb 42%, O 34%, W 20%"}, {"frequency_cm-1": 44, "symmetry": "T2g", "relative_intensity": null, "raman_active": true, "kinetic_energy": "Pb 99%"}, {"frequency_cm-1": 225, "symmetry": "T2u", "relative_intensity": null, "raman_active": false, "kinetic_energy": "O 100%"}, {"frequency_cm-1": 242, "symmetry": "T1u", "relative_intensity": 62, "raman_active": false, "kinetic_energy": "Ni 77%, O 22%"}, {"frequency_cm-1": 261, "symmetry": "T1u", "relative_intensity": 71, "raman_active": false, "kinetic_energy": "W 53%, O 35%"}, {"frequency_cm-1": 383, "symmetry": "T2g", "relative_intensity": null, "raman_active": true, "kinetic_energy": "O 99%"}, {"frequency_cm-1": 601, "symmetry": "T1u", "relative_intensity": 100, "raman_active": false, "kinetic_energy": "O 97%", "motion": "stretches W–O"}, {"frequency_cm-1": 610, "symmetry": "Eg", "relative_intensity": null, "raman_active": true, "kinetic_energy": "O 100%", "motion": "stretches W–O"}, {"frequency_cm-1": 849, "symmetry": "A1g", "relative_intensity": null, "raman_active": true, "kinetic_energy": "O 100%", "motion": "stretches W–O"}]}}, "ground_state": {"method": "r²SCAN+U", "program": "dft", "energy_above_hull_meV_per_atom": 39, "magnetic_order": "antiferromagnetic"}, "notes_on_the_results": {"notes": ["Those differ slightly, which adds to the error of any difference between the runs, and can by itself fail a check.", "The field's k-mesh was a little too coarse. So HSE06's response is corrected by half of the change that PBEsol+U shows from that mesh to a converged one, since HSE06's electronic permittivity changed by about that share in our tests. Uncorrected, the mean electronic permittivity is 5.92. In our tests HSE06's electronic permittivity was 5% below the measured one in MnO, and 7 to 25% below PBEsol+U's in four oxides.", "No line or strength counts as a value, since the structure is unstable.", "The Born charges, as means over directions and each element's atoms, are 3.87 for Pb, 2.68 for Ni, 7.19 for W and −2.94 for O. A line's dipole needn't follow from the mean Born charges, since their principal values run from −4.23 to −2.29 for O.", "An imaginary frequency means that in r²SCAN+U the crystal would distort along that vibration. Moving the atoms along the vibration at 131i cm⁻¹ would lower the space group to I4/m, R-3 or C2/m, or further, depending on how its components are combined."]}, "run_times": {"this_property": ["r²SCAN+U finite-difference Γ-point phonons with their ground state (20 atoms, 32 k-points, spin-polarised): 1.9 min on 16 vCPUs (AMD EPYC).", "r²SCAN+U single point with Berry-phase polarisation (20 atoms, 4×4×4 k-mesh, spin-polarised): 18 s on 4 vCPUs (AMD EPYC).", "r²SCAN+U single point with Berry-phase polarisation, 8 runs (20 atoms, 4×4×4 k-mesh, spin-polarised): 12 to 28 s each on 16 vCPUs, summing to 2.3 min.", "HSE06 single point (20 atoms, 16 k-points, spin-polarised): 18 s on 16 vCPUs (AMD EPYC).", "HSE06 DFPT permittivity and Born charges with their ground state (20 atoms, 16 k-points, spin-polarised): 3.8 min on 32 vCPUs (AMD EPYC).", "PBEsol+U single point, 2 runs (20 atoms, spin-polarised): 14 s (32 k-points) and 27 s (196 k-points) on 4 vCPUs (AMD EPYC).", "PBEsol+U single point with band energies, 2 runs (20 atoms, 196 k-points, spin-polarised): 11 s (bands at 47 k-points) and 26 s (bands at 23 k-points) on 16 vCPUs.", "PBEsol+U DFPT permittivity and Born charges with their ground state (20 atoms, 16 k-points, spin-polarised): 26 s on 16 vCPUs (Intel Xeon).", "PBEsol+U DFPT permittivity and Born charges with their ground state (20 atoms, 64 k-points, further k-points of its own for the field's response, spin-polarised): 79 s on 16 vCPUs (Intel Xeon).", "Together these used 3.9 vCPU-hours."]}}